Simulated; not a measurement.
{"formula": "C5H5O2N3", "space_group": "P2_1/m", "property": "relaxed structure and formation energy", "method": {"name": "r²SCAN+rVV10", "program": "dft", "known_error": "On molecular and organic crystals with hydrogen in our tests, none with a Hubbard U, it put 14 formation energies 0.1 eV per atom below their measured enthalpies, and made volumes 5% too small, on average. Its competing phases and elements may have used any of our builds. Put on one zero, their energies agreed within 0.13 meV per atom in nine of ten, but about one magnetic run in fifty ended in another state."}, "notes": ["The hull is built from a list of measured and predicted phases of these elements, in the same method. Most of those were relaxed by a learned potential and then loosely by DFT, which in a few left the potential's cell as it was.", "The formation energy leaves out zero-point energy, which matters with so much hydrogen.", "The cohesive energy is relative to free atoms, and not to free molecules.", "An organic compound can lie far above the hull and still keep, since its bonds change only over high barriers.", "A label such as C1 counts that element's sites, in the structure's order.", "The formation energy is relative to graphite, H₂ molecules, O₂ molecules and N₂ molecules.", "In a crystal of molecules, the gap in r²SCAN+rVV10 was typically 35 to 45% narrower than by G₀W₀ in our tests."], "values": {"formation_energy_eV_per_atom": -0.125, "energy_above_hull_meV_per_atom": 375, "cohesive_energy_eV_per_atom": 4.81, "band_gap_eV": 4.2, "gap_is_direct": false, "least_direct_gap_eV": 4.3, "density_g_per_cm3": 1.68, "volume_Å3_per_atom": 9.14, "magnetic_order": "none", "dimensions_of_bonding": 0, "is_polar": false, "nearest_neighbours_Å": {"C–H": 1.08, "C–O": 1.21, "C–N": 1.38}, "neighbours": {"C1": "3 H at 1.09 Å and 1 N at 1.45 Å", "C2": "1 H at 1.08 Å, 1 C at 1.34 Å and 1 N at 1.46 Å (C–C–N 92°)", "C3": "1 O at 1.21 Å and 2 N at 1.38 and 1.41 Å", "H1, H2 and H3": "1 C at 1.08 to 1.09 Å", "O": "1 C at 1.21 Å", "N1": "3 C (2 at 1.38 and 1 at 1.45 Å)", "N2": "2 C at 1.41 and 1.46 Å and 1 N at 1.46 Å"}, "lowest_mixture_of_other_formulas": [{"formula": "NH4CH2O2N", "space_group": "Ibam", "share_of_atoms": 0.458, "formation_energy_eV_per_atom": -0.731, "structure_is_from": "the Materials Project"}, {"formula": "C", "share_of_atoms": 0.275}, {"formula": "NH4HCO3", "space_group": "Pccn", "share_of_atoms": 0.167, "formation_energy_eV_per_atom": -0.965, "structure_is_from": "the Materials Project"}, {"formula": "N2", "space_group": "P4_2/mnm", "share_of_atoms": 0.1, "formation_energy_eV_per_atom": -0.047, "structure_is_from": "the Materials Project"}], "energy_above_that_mixture_meV_per_atom": 375}, "measured": ["Measured at 150 K: a = 3.777 Å, b = 9.481 Å, c = 8.202 Å and β = 98.35° (Breton and Martin, The Journal of Organic Chemistry, 2002; COD 4022252). The relaxed volume is 5.6% smaller. In the measured cell, the relaxed fractional coordinates put every atom but H within 0.10 Å of its measured place, and every H within 0.28 Å. A measured place of H is often rough, above all where it was found with X-rays, which hardly see H and put it too near the atom that it is bonded to.", "Measured: volume 9.69 Å³/atom (150 K, diffraction)."], "structure": {"cell": {"a": 3.627, "b": 9.463, "c": 8.091, "beta": 99.11}, "sites": [["C", "2e", 0.2022, 0.25, 0.0303], ["C", "4f", 0.2667, 0.1794, 0.4653], ["C", "4f", 0.3484, 0.129, 0.773], ["H", "2e", 0.4492, 0.25, 0.1263], ["H", "4f", 0.0404, 0.1548, 0.0431], ["H", "4f", 0.1827, 0.092, 0.3825], ["O", "4f", 0.2788, 0.0089, 0.8079], ["N", "2e", 0.3105, 0.25, 0.865], ["N", "4f", 0.4956, 0.173, 0.6303]], "relaxed_in": "r²SCAN+rVV10", "before_relaxation": {"source": "a measured one from the Crystallography Open Database", "space_group": "P2_1/m", "cell": {"a": 3.777, "b": 9.481, "c": 8.202, "beta": 98.35}, "sites": [["C", "2e", 0.1826, 0.25, 0.0211], ["C", "4f", 0.264, 0.1798, 0.4672], ["C", "4f", 0.3375, 0.1293, 0.7683], ["H", "2e", 0.39, 0.25, 0.1027], ["H", "4f", 0.043, 0.17, 0.0309], ["H", "4f", 0.189, 0.1024, 0.399], ["O", "4f", 0.2704, 0.0095, 0.8028], ["N", "2e", 0.295, 0.25, 0.858], ["N", "4f", 0.4886, 0.1725, 0.6281]]}}, "notes_on_the_results": {"notes": ["DFT reaches this structure both by itself and after a learned potential has taken the relaxation's first steps. No distortion of lower symmetry was looked for, except any that an order of spins or orbitals brings, so the crystal may be unstable against one.", "Its volume ends 6% smaller than in the measured structure from which it began. The calculation leaves out thermal and zero-point expansion.", "The strongest bonds, judged by their lengths, form separate C₅H₅O₂N₃ groups, and the shortest contact between those is H–O at 2.30 Å. Between atoms other than H it is C–N at 3.15 Å.", "Another structure of this formula, a measured one (COD 2004980) in space group P2_1/c, made of separate C₅H₅O₂N₃ molecules whose atoms are bonded differently, lies 196 meV per atom below the crystal. That structure has a formation energy of −0.321 eV per atom and 8.8 Å³ per atom, and is listed with 60 atoms in its primitive cell. On its own mesh of k-points, that structure's gap is 2.2 eV in r²SCAN+rVV10.", "No moments survive from a start with parallel spins.", "The band gap is indirect, from the zone-boundary point k = (0.5, 0, 0) to the zone-boundary point k = (0.5, 0, −0.5). The least direct gap lies at a point near k = (0.47, 0, −0.1). Here k is in the reciprocal axes of the conventional cell."]}, "run_times": {"relaxation_and_ground_state": ["r²SCAN+rVV10 single point, 2 runs (30 atoms, 36 k-points, spin-polarised): 12 to 65 s each on 4 vCPUs.", "r²SCAN+rVV10 relaxation, 2 runs (30 atoms): 14 s (24 k-points, 8 steps) and 26 s (36 k-points, 15 steps) on 4 vCPUs (AMD EPYC 9R45).", "r²SCAN+rVV10 relaxation (30 atoms, 36 k-points, 8 steps): 5 s on one H100 GPU.", "r²SCAN+rVV10 relaxation (30 atoms, 144 k-points, 2 steps): 12 s on 16 vCPUs (Intel Xeon).", "r²SCAN+rVV10 single point with band energies, 3 runs (30 atoms, 40 k-points): from 27 s (bands at 30 k-points) to 58 s (bands at 108 k-points) on 4 vCPUs (Intel Xeon), summing to 1.9 min.", "Together these used 19 vCPU-minutes and 5 s of an H100."]}}